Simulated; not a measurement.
{"formula": "RbPu(SO4)2", "space_group": "P2/c", "property": "orbital make-up of the electronic states", "method": {"name": "r²SCAN+U (U = 1 eV on Pu), with Löwdin's projections of the states", "program": "dft", "known_error": "We haven't tested it with a U on an f shell, and without a U another choice of orbitals often changes a share by 10 to 60% of itself, and typically moves a centre by 0.1 eV, or by 0.3 for an early metal's d and 0.7 for a metal's p."}, "notes": ["The DFT code projects the states on free atoms' orbitals, made orthogonal by Löwdin's method, and our own script averages over energy, so counts and shares are approximate.", "A shell's centre is the mean energy of the middle 80% of its filled states, over all its element's atoms, and its marks are the means around their 10% and 90% points. Its count includes its share of the bonds, so a formally empty shell has one too.", "What a shell has below the lowest energy that is counted, as in the 2s bands of N, O and F, is left out, so its count can be short.", "Energies are from the valence-band top, and states are counted down to −12 eV, or −17 for Rb 4p. A shell may have gaps between its marks, so its centre is a mean and needn't be a level. Weight in a distant band can pull a mark far out, and the centre too.", "The U lowers the filled states of the shell that it acts on and raises the empty ones, so these figures depend on its size.", "In reality the 5f states of Pu are much changed by spin–orbit coupling and by correlation, which are left out, so their figures are only a rough guide.", "The shares of the highest filled and the lowest empty state are means over any states that are degenerate with them. Those within 0.3 eV can differ, since a flatter band nearby can outweigh that state.", "The rest of the states lies in shells that aren't named, such as most elements' outer s, or in no orbital, as between the atoms. Most metals' empty p shells aren't projected on, so their neighbours' counts and shares take in part of that weight.", "The d shell of Pu is wide enough to take in part of the neighbours' states, so its weight in the filled states can be too high.", "These states are calculated without spin–orbit coupling, which would split Rb 4p.", "The remaining notes are on the crystal's structure and ground state.", "With spin–orbit coupling a gap in r²SCAN+U is usually too narrow, so it needn't be nearer the real one than the gap without.", "r²SCAN+U can choose the wrong magnetic order, or give one to a crystal that really has none."], "caution": "The crystal's structure or ground state is in some doubt; see the notes after the results.", "structure": {"cell": {"a": 8.911, "b": 5.283, "c": 7.941, "beta": 94.94}, "sites": [["Rb", "2e", 0, 0.1999, 0.25], ["Pu", "2f", 0.5, 0.1268, 0.25], ["S", "4g", 0.2765, 0.305, 0.8441], ["O", "4g", 0.1378, 0.2923, 0.9257], ["O", "4g", 0.274, 0.1348, 0.6945], ["O", "4g", 0.3084, 0.4317, 0.2937], ["O", "4g", 0.4112, 0.211, 0.9568]], "relaxed_in": "r²SCAN+U (U = 1 eV on Pu)", "starting_structure": "a guess, made by putting other elements into another crystal's structure, and relaxing or resizing it with learned potentials"}, "values": {"filled_shells": {"Rb 4p": {"electrons_per_atom": 6.0, "centre_eV": -10.12, "lower_mark_eV": -10.3, "upper_mark_eV": -9.8}, "Pu 6d": {"electrons_per_atom": 1.1, "centre_eV": -6.37, "lower_mark_eV": -10.2, "upper_mark_eV": -3.1}, "Pu 5f": {"electrons_per_atom": 5.2, "centre_eV": -0.8, "lower_mark_eV": -2.6, "upper_mark_eV": 0.0}, "S 3p": {"electrons_per_atom": 1.2, "centre_eV": -8.25, "lower_mark_eV": -8.9, "upper_mark_eV": -6.3}, "O 2p": {"electrons_per_atom": 4.8, "centre_eV": -4.95, "lower_mark_eV": -8.8, "upper_mark_eV": -2.7}}, "shares_within_0.3_eV_of_the_valence_band_top_percent": {"Pu 5f": 95, "O 2p": 4, "the rest": 1}, "shares_within_0.3_eV_of_the_conduction_band_bottom_percent": {"Pu 5f": 93, "O 2p": 4, "Pu 6d": 1, "the rest": 2}, "shares_of_the_highest_filled_state_percent": {"Pu 5f": 94, "O 2p": 5, "the rest": 1}, "shares_of_the_lowest_empty_state_percent": {"Pu 5f": 93, "O 2p": 3, "Pu 6d": 1, "the rest": 2}}, "ground_state": {"method": "r²SCAN+U", "program": "dft", "energy_above_hull_meV_per_atom": 0, "magnetic_order": "antiferromagnetic"}, "notes_on_the_results": {"notes": ["The highest energy at which Rb 4p holds most of the states is −9.81 eV, and the next band begins 0.70 eV above that.", "The remaining notes are on the crystal's structure and ground state.", "The ground state's moments on plutonium are the spins alone, without the orbital moments that spin–orbit coupling brings. The real moments on plutonium, and their order, may be quite different, or they may vanish.", "The electrons with a U may settle in several states, and this is the lowest that a search found in this cell.", "The ground state's band edges weren't searched for again with spin–orbit coupling, so its gap with that may be too wide."]}, "run_times": {"this_property": ["r²SCAN+U single point with density of states (48 atoms, 60 k-points, 308-point k-mesh for the density of states, spin-polarised): 4.9 min on 16 vCPUs (AMD EPYC)."]}}